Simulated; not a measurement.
{"formula": "LiCa3RuO6", "space_group": "R-3c", "property": "infrared spectrum", "method": {"name": "r²SCAN, from the harmonic vibrations at Γ and the Born charges, with those charges from Berry phases, and with the electronic permittivity in HSE06", "program": "dft", "known_error": "In our tests of r²SCAN on 200 measured infrared and Raman lines of 41 crystals, half of the frequencies were within 1.6% and nine in ten within 7%, soft ones worst, but no intensity was compared with a measurement; none of those tests was on a magnet."}, "notes": ["In our tests HSE06's electronic permittivity was 5% below the measured one in MnO, and 7 to 25% below PBEsol+U's in four oxides.", "By symmetry, the optical modes are 4A1g + 10Eg, seen in Raman spectra alone; 6A2u + 11Eu, seen in infrared spectra alone; and 5A1u + 6A2g, seen in neither.", "Only a few kinds of bond are examined in naming a mode's motion, so it may also stretch others.", "The lines are at their harmonic, transverse frequencies. Stability away from Γ wasn't calculated. Intensities are areas, averaged over directions and for a mole of the formula as it's written. A relative one has the largest as 100, and is null where symmetry forbids the line. Brackets give the direction of the field that is absorbed. Only the main shares of the kinetic energy are given.", "The remaining notes are on the crystal's structure and ground state.", "r²SCAN can choose the wrong magnetic order, or give one to a crystal that really has none."], "caution": "Some of these results are doubtful; see the notes after them.", "values": {"infrared_active_lines": 17, "strongest_line_cm-1": 237, "its_intensity_km_per_mol": 1913, "total_intensity_km_per_mol": 10394, "highest_polar_longitudinal_frequency_cm-1": 736, "lines": [{"frequency_cm-1": 145, "symmetry": "A2u (∥ c)", "relative_intensity": 0, "raman_active": false, "kinetic_energy": "Ca 67%, Ru 17%"}, {"frequency_cm-1": 149, "symmetry": "Eu (⊥ c)", "relative_intensity": 1, "raman_active": false, "kinetic_energy": "Ru 48%, Ca 34%, O 16%", "motion": "shifts RuO₆ groups"}, {"frequency_cm-1": 159, "symmetry": "A1u", "relative_intensity": null, "raman_active": false, "kinetic_energy": "Ru 54%, Ca 26%, O 20%", "motion": "shifts RuO₆ groups"}, {"frequency_cm-1": 166, "symmetry": "Eu (⊥ c)", "relative_intensity": 0, "raman_active": false, "kinetic_energy": "Ca 72%"}, {"frequency_cm-1": 167, "symmetry": "Eg", "relative_intensity": null, "raman_active": true, "kinetic_energy": "O 48%, Ca 33%, Li 20%"}, {"frequency_cm-1": 170, "symmetry": "A1g", "relative_intensity": null, "raman_active": true, "kinetic_energy": "Ca 92%"}, {"frequency_cm-1": 178, "symmetry": "A2g", "relative_intensity": null, "raman_active": false, "kinetic_energy": "Ca 56%, O 43%"}, {"frequency_cm-1": 179, "symmetry": "Eg", "relative_intensity": null, "raman_active": true, "kinetic_energy": "O 73%, Ca 26%", "motion": "turns RuO₆ groups"}, {"frequency_cm-1": 186, "symmetry": "Eu (⊥ c)", "relative_intensity": 9, "raman_active": false, "kinetic_energy": "Li 44%, Ru 22%, O 21%"}, {"frequency_cm-1": 191, "symmetry": "Eg", "relative_intensity": null, "raman_active": true, "kinetic_energy": "O 67%, Ca 27%", "motion": "turns RuO₆ groups"}, {"frequency_cm-1": 193, "symmetry": "A2g", "relative_intensity": null, "raman_active": false, "kinetic_energy": "O 58%, Ca 42%", "motion": "turns RuO₆ groups"}, {"frequency_cm-1": 216, "symmetry": "Eg", "relative_intensity": null, "raman_active": true, "kinetic_energy": "Ca 76%, Li 18%"}, {"frequency_cm-1": 218, "symmetry": "A2u (∥ c)", "relative_intensity": 2, "raman_active": false, "kinetic_energy": "Ca 62%, Ru 19%"}, {"frequency_cm-1": 228, "symmetry": "A1g", "relative_intensity": null, "raman_active": true, "kinetic_energy": "O 92%", "motion": "turns RuO₆ groups"}, {"frequency_cm-1": 237, "symmetry": "Eu (⊥ c)", "relative_intensity": 100, "raman_active": false, "kinetic_energy": "Ca 51%, O 34%"}, {"frequency_cm-1": 245, "symmetry": "Eg", "relative_intensity": null, "raman_active": true, "kinetic_energy": "Ca 75%, Li 19%"}, {"frequency_cm-1": 246, "symmetry": "A1u", "relative_intensity": null, "raman_active": false, "kinetic_energy": "Ca 62%, O 22%, Ru 16%"}, {"frequency_cm-1": 260, "symmetry": "A2u (∥ c)", "relative_intensity": 5, "raman_active": false, "kinetic_energy": "O 77%, Ca 23%", "motion": "bends RuO₆ groups"}, {"frequency_cm-1": 266, "symmetry": "Eu (⊥ c)", "relative_intensity": 20, "raman_active": false, "kinetic_energy": "Ca 65%, O 26%"}, {"frequency_cm-1": 270, "symmetry": "A2g", "relative_intensity": null, "raman_active": false, "kinetic_energy": "Ca 95%"}, {"frequency_cm-1": 281, "symmetry": "Eu (⊥ c)", "relative_intensity": 8, "raman_active": false, "kinetic_energy": "O 92%", "motion": "bends RuO₆ groups"}, {"frequency_cm-1": 295, "symmetry": "A2u (∥ c)", "relative_intensity": 84, "raman_active": false, "kinetic_energy": "O 57%, Li 32%"}, {"frequency_cm-1": 300, "symmetry": "Eg", "relative_intensity": null, "raman_active": true, "kinetic_energy": "Ca 61%, Li 28%"}, {"frequency_cm-1": 315, "symmetry": "A1u", "relative_intensity": null, "raman_active": false, "kinetic_energy": "O 91%", "motion": "bends RuO₆ groups"}, {"frequency_cm-1": 340, "symmetry": "A2g", "relative_intensity": null, "raman_active": false, "kinetic_energy": "O 80%, Li 18%", "motion": "bends RuO₆ groups"}, {"frequency_cm-1": 346, "symmetry": "Eu (⊥ c)", "relative_intensity": 29, "raman_active": false, "kinetic_energy": "O 77%", "motion": "bends RuO₆ groups"}, {"frequency_cm-1": 371, "symmetry": "Eu (⊥ c)", "relative_intensity": 6, "raman_active": false, "kinetic_energy": "O 54%, Ru 28%", "motion": "bends RuO₆ groups"}, {"frequency_cm-1": 373, "symmetry": "Eg", "relative_intensity": null, "raman_active": true, "kinetic_energy": "O 98%", "motion": "bends RuO₆ groups"}, {"frequency_cm-1": 413, "symmetry": "Eu (⊥ c)", "relative_intensity": 29, "raman_active": false, "kinetic_energy": "O 70%, Ru 18%", "motion": "bends RuO₆ groups"}, {"frequency_cm-1": 414, "symmetry": "A2g", "relative_intensity": null, "raman_active": false, "kinetic_energy": "Li 74%, O 20%"}, {"frequency_cm-1": 416, "symmetry": "Eg", "relative_intensity": null, "raman_active": true, "kinetic_energy": "O 94%", "motion": "bends RuO₆ groups"}, {"frequency_cm-1": 419, "symmetry": "A1g", "relative_intensity": null, "raman_active": true, "kinetic_energy": "O 100%", "motion": "bends RuO₆ groups"}, {"frequency_cm-1": 438, "symmetry": "A2u (∥ c)", "relative_intensity": 11, "raman_active": false, "kinetic_energy": "Li 47%, O 41%"}, {"frequency_cm-1": 446, "symmetry": "A1u", "relative_intensity": null, "raman_active": false, "kinetic_energy": "O 80%, Ru 16%", "motion": "bends RuO₆ groups"}, {"frequency_cm-1": 536, "symmetry": "Eu (⊥ c)", "relative_intensity": 61, "raman_active": false, "kinetic_energy": "O 85%", "motion": "stretches Ru–O antisymmetrically"}, {"frequency_cm-1": 540, "symmetry": "A2u (∥ c)", "relative_intensity": 87, "raman_active": false, "kinetic_energy": "O 71%, Ru 20%", "motion": "stretches Ru–O antisymmetrically"}, {"frequency_cm-1": 591, "symmetry": "Eg", "relative_intensity": null, "raman_active": true, "kinetic_energy": "O 100%", "motion": "stretches Ru–O antisymmetrically"}, {"frequency_cm-1": 599, "symmetry": "A1u", "relative_intensity": null, "raman_active": false, "kinetic_energy": "O 87%", "motion": "stretches Ru–O antisymmetrically"}, {"frequency_cm-1": 603, "symmetry": "Eu (⊥ c)", "relative_intensity": 91, "raman_active": false, "kinetic_energy": "O 83%", "motion": "stretches Ru–O antisymmetrically"}, {"frequency_cm-1": 632, "symmetry": "Eg", "relative_intensity": null, "raman_active": true, "kinetic_energy": "O 97%", "motion": "stretches Ru–O antisymmetrically"}, {"frequency_cm-1": 699, "symmetry": "A2g", "relative_intensity": null, "raman_active": false, "kinetic_energy": "O 99%", "motion": "stretches Ru–O symmetrically"}, {"frequency_cm-1": 717, "symmetry": "A1g", "relative_intensity": null, "raman_active": true, "kinetic_energy": "O 100%", "motion": "stretches Ru–O symmetrically"}]}, "structure": {"cell": {"a": 9.213, "c": 10.705}, "sites": [["Li", "6a", 0, 0, 0.25], ["Ca", "18e", 0.3567, 0, 0.25], ["Ru", "6b", 0, 0, 0], ["O", "36f", 0.0281, 0.1842, 0.3939]], "relaxed_in": "r²SCAN", "starting_structure": "a calculated one from the Materials Project"}, "ground_state": {"method": "r²SCAN", "program": "dft", "energy_above_hull_meV_per_atom": 0, "magnetic_order": "antiferromagnetic"}, "notes_on_the_results": {"notes": ["The second strongest line, at 603 cm⁻¹, is 91% as strong as the strongest, so a small error could make them change places.", "The Born charges, as means over directions and each element's atoms, are 0.96 for Li, 2.60 for Ca, 5.54 for Ru and −2.39 for O. A line's dipole needn't follow from the mean Born charges, since their principal values run from 0.60 to 1.69 for Li, from 2.05 to 3.13 for Ca and from −3.88 to −1.60 for O.", "The remaining notes are on the crystal's structure and ground state.", "Without a U, the gap in r²SCAN of a compound with moments on an open d shell can be several times too narrow.", "The ground state leaves out spin–orbit coupling, which is strong on Ru, and can change or remove the moments, and with them the order and any gap."]}, "run_times": {"this_property": ["r²SCAN finite-difference Γ-point phonons with their ground state (22 atoms, 54 k-points, spin-polarised): 3.7 min on 16 vCPUs (AMD EPYC).", "r²SCAN single point with Berry-phase polarisation, 13 runs (22 atoms, 5×5×5 k-mesh, spin-polarised): 10 to 44 s each on 16 vCPUs (AMD EPYC), summing to 6.9 min.", "HSE06 single point (22 atoms, 3×3×3 k-mesh, spin-polarised): 25 s on 16 vCPUs (AMD EPYC).", "HSE06 DFPT permittivity and Born charges with their ground state (22 atoms, 3×3×3 k-mesh, further k-points of its own for the field's response, spin-polarised): 3.2 min on 32 vCPUs (AMD EPYC).", "Together these used 4.7 vCPU-hours."]}}